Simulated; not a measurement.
{"formula": "C15H20BrNO3", "space_group": "P2_1", "property": "Bader charges", "method": {"name": "r²SCAN+rVV10, with Bader's analysis of the density", "program": "our DFT code", "known_error": "In our tests on over 100 crystals, our DFT code's and VASP's mean charges of an element differed by 0.01 e in the median, and by about 0.3 e at most, in perchlorates, where our DFT code's match a calculation with all the electrons."}, "notes": ["Sites are numbered by element in the order of the structure's list, and are given only where an element's atoms differ by 0.05 e or more.", "A Bader charge is not an oxidation state: in a salt it's usually smaller, and in an alloy it also counts how the atoms share the space.", "Our own script averages the atoms' charges, and gives any maximum of the density on a bond between two like atoms of a non-metal or metalloid to those atoms.", "The remaining notes are on the crystal's structure and ground state.", "In a crystal of molecules, the gap in r²SCAN+rVV10 was typically 35 to 45% narrower than by G₀W₀ in our tests."], "values": {"mean_charges_e": {"C": 0.14, "H": 0.09, "O": -1.05, "N": -0.78, "Br": -0.09}, "charges_of_unlike_sites_e": {"C1": -0.05, "C2": -0.03, "C3": -0.03, "C4": 1.53, "C5": 0.5, "C6": 0.06, "C7": -0.01, "C8": 0.01, "C9": -0.03, "C10": 0.01, "C11": -0.07, "C12": 0.0, "C13": -0.13, "C14": -0.03, "C15": 0.44, "H1": 0.02, "H2": 0.04, "H3": 0.03, "H4": 0.07, "H5": 0.02, "H6": 0.63, "H7": 0.53, "H8": 0.01, "H9": 0.03, "H10": 0.11, "H11": 0.01, "H12": 0.03, "H13": 0.01, "H14": 0.01, "H15": 0.04, "H16": 0.04, "H17": 0.1, "H18": 0.05, "H19": 0.02, "H20": 0.06, "O1": -1.2, "O2": -1.24, "O3": -0.72}, "mean_basin_volumes_Å3": {"C": 9.4, "H": 5.9, "O": 15.9, "N": 12.4, "Br": 33.8}}, "structure": {"cell": {"a": 7.784, "b": 7.075, "c": 12.96, "beta": 92.13}, "sites": [["C", "2a", 0.0267, 0, 0.1552], ["C", "2a", 0.0319, 0.9023, 0.0618], ["C", "2a", 0.035, 0.8858, 0.4615], ["C", "2a", 0.1399, 0.5228, 0.7922], ["C", "2a", 0.1367, 0.5, 0.2281], ["C", "2a", 0.1785, 0.1715, 0.3062], ["C", "2a", 0.177, 0.0773, 0.2008], ["C", "2a", 0.1844, 0.8862, 0.0101], ["C", "2a", 0.2216, 0.9286, 0.4489], ["C", "2a", 0.2452, 0.3752, 0.3005], ["C", "2a", 0.2831, 0.0539, 0.3822], ["C", "2a", 0.3308, 0.0582, 0.1498], ["C", "2a", 0.3314, 0.9664, 0.0554], ["C", "2a", 0.3411, 0.8132, 0.517], ["C", "2a", 0.4492, 0.1994, 0.7213], ["H", "2a", 0.0522, 0.484, 0.5785], ["H", "2a", 0.004, 0.7432, 0.4333], ["H", "2a", 0.007, 0.8878, 0.5435], ["H", "2a", 0.0848, 0.3387, 0.9709], ["H", "2a", 0.0467, 0.1778, 0.3314], ["H", "2a", 0.0972, 0.8929, 0.76], ["H", "2a", 0.1388, 0.2328, 0.7604], ["H", "2a", 0.1414, 0.4484, 0.1484], ["H", "2a", 0.1865, 0.6444, 0.2291], ["H", "2a", 0.1894, 0.8133, 0.9368], ["H", "2a", 0.2486, 0.4357, 0.3783], ["H", "2a", 0.3101, 0.8266, 0.5984], ["H", "2a", 0.3266, 0.662, 0.4997], ["H", "2a", 0.3777, 0.3742, 0.2747], ["H", "2a", 0.3751, 0.072, 0.702], ["H", "2a", 0.4218, 0.0689, 0.3782], ["H", "2a", 0.4501, 0.1127, 0.184], ["H", "2a", 0.4941, 0.1949, 0.8021], ["H", "2a", 0.4755, 0.8512, 0.5079], ["H", "2a", 0.443, 0.7119, 0.3291], ["O", "2a", 0.038, 0.0122, 0.7423], ["O", "2a", 0.2076, 0.679, 0.7767], ["O", "2a", 0.348, 0.3646, 0.7013], ["N", "2a", 0.2064, 0.3589, 0.763], ["Br", "2a", 0.4581, 0.4501, 0.0136]], "relaxed_in": "r²SCAN+rVV10", "starting_structure": "a measured one from the Crystallography Open Database"}, "ground_state": {"method": "r²SCAN+rVV10", "program": "our DFT code", "energy_above_hull_meV_per_atom": 238, "magnetic_order": "none"}, "notes_on_the_results": {"notes": ["The remaining notes are on the crystal's structure and ground state.", "Its volume ends 8% smaller than in the measured structure from which it began. The calculation leaves out thermal and zero-point expansion."]}, "run_times": {"this_property": ["Our DFT code, r²SCAN+rVV10 single point with Bader charges (80 atoms, 60 k-points): 83 s on 16 vCPUs (Intel Xeon)."]}}